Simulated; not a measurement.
{"formula": "Sc4Au3Zn", "space_group": "R-3m", "property": "Bader charges", "method": {"name": "r²SCAN, with Bader's analysis of the density", "program": "our DFT code", "known_error": "In our tests on over 100 crystals, our DFT code's and VASP's mean charges of an element differed by 0.01 e in the median, and by about 0.3 e at most, in perchlorates, where our DFT code's match a calculation with all the electrons."}, "notes": ["Sites are numbered by element in the order of the structure's list, and are given only where an element's atoms differ by 0.05 e or more.", "A Bader charge is not an oxidation state: in a salt it's usually smaller, and in an alloy it also counts how the atoms share the space.", "Our own script averages the atoms' charges, and gives any maximum of the density on a bond between two like atoms of a non-metal or metalloid to those atoms.", "Electrons between the atoms, as in an electride, count as an atom's unless the density has a maximum there.", "The values leave out spin–orbit coupling."], "values": {"mean_charges_e": {"Sc": 1.61, "Au": -1.87, "Zn": -0.84}, "charges_of_unlike_sites_e": {"Au1": -1.78, "Au2": -1.92}, "mean_basin_volumes_Å3": {"Sc": 11.3, "Au": 29.2, "Zn": 21.0}}, "structure": {"cell": {"a": 4.759, "c": 23.504}, "sites": [["Sc", "6c", 0, 0, 0.1234], ["Sc", "6c", 0, 0, 0.3744], ["Au", "3a", 0, 0, 0], ["Au", "6c", 0, 0, 0.2425], ["Zn", "3b", 0, 0, 0.5]], "relaxed_in": "r²SCAN", "starting_structure": "a calculated one from the Alexandria database"}, "ground_state": {"method": "r²SCAN", "program": "our DFT code", "energy_above_hull_meV_per_atom": 2, "magnetic_order": "none"}, "run_times": {"this_property": ["Our DFT code, r²SCAN single point with Bader charges (8 atoms, 784 k-points): 18 s on 4 vCPUs (AMD EPYC)."]}}